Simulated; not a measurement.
{"property": "adsorption energy", "adsorbate": "Si2Cl6", "adsorbate_name": "hexachlorodisilane", "adsorbate_formula": "Cl6Si2", "surface": "bare rutile TiO₂(110)", "series": ["Adsorption of Si2Cl6 on rutile TiO₂(110), changing how the surface is ended"], "definition": "The energy of the slab with one adsorbate, less those of the relaxed clean slab and the free adsorbate, so that a negative one means binding. It has no zero-point, thermal or spin–orbit term.", "method": "Plane-wave PAW DFT, with a dipole correction and Gaussian smearing of 0.01 eV, extrapolated to none. r²SCAN+rVV10 relaxed the slabs at a cutoff of 570 eV with a shifted 2×2 mesh. rev-vdW-DF2, RPBE-D3, HSE06-D3 and ωB97M-V are self-consistent single points on those structures, at 510 eV (570 for ωB97M-V). D3 is the dftd3 library's, with zero damping for RPBE and Becke–Johnson damping for HSE06. The free adsorbate is in a box, at Γ. The DFT code's cutoffs are the middle of a smooth edge, and its single points have its search for lower electronic states. The slab's runs have no spin, and that with the adsorbate was tested for a magnetic state.", "slab": "The slab was cut from the bulk crystal, with 3 trilayers, of which the lowest is held. Its back has split water, which stands in for the crystal below. Its cell has 78 O, 12 H and 36 Ti, and one adsorbate on one side, which is 0.87 per nm².", "search": "The learned potential PET-MAD with D3 and another learned potential proposed poses from 240 starts and 48 further moves. DFT took a few steps in 13 trials, and went on to relax 7. The search was for the whole molecule, and didn't look for its reactions, whose products may lie much lower. Starts were put in contact, so a barrier may lie between the gas and a structure here.", "known_errors": "Against 25 measured energies of small molecules on bare MgO, TiO₂ and ZnO, r²SCAN+rVV10 passed our check. It missed them by 0.12 eV on average (20% of their mean), always binding too strongly, and changes between like cases by 0.08 eV (23%). The other methods' errors in the energies were 9% in rev-vdW-DF2, 17% in RPBE-D3, 24% in HSE06-D3 and 19% in ωB97M-V. None of those adsorbates had Cl or Si, so this case counts as unchecked. In 76 adsorptions of molecules on silicon and, less often, its oxide and nitride, mostly weak ones, the mean differences from our values corrected to CCSD(T) were 8% (0.05 eV) for r²SCAN+rVV10, 10% for rev-vdW-DF2, 12% for ωB97M-V, 15% for RPBE-D3 and 17% for HSE06-D3. In 70 random cases, two searches that were at least as thorough as this one differed by over 0.05 eV in five (by up to 1.2 eV, or about 50%), and in a sixth only one of them found a minimum with the molecule whole. So a lower structure is missed in a few per cent or more. In 25 cases, 1.3 to 2 times the area moved the energy by 0.02 eV on average (1%), and 0.19 at most. In 27 cases on nine crystalline faces, a slab half as thick again moved it by 0.01 eV on average (1%) and 0.08 at most, but on rutile TiO₂(110) the thickness moved it by up to 0.3 eV (12%).", "notes": ["Binding on this face swings with the number of layers. On the bare slab, split water is bound about 0.1 eV (8%) more strongly than the mean for six and seven layers, and NH₃ within 2% of it. The slab's highest filled level lies in its lower half, about 0.3 eV inside the upper half's gap."], "adsorption_energy_eV": {"r²SCAN+rVV10": -0.8, "rev-vdW-DF2": -0.65, "RPBE-D3": -0.66, "HSE06-D3": -1.05, "ωB97M-V": -0.88}, "agreement": "The 5 functionals agree on the sign. They span 0.40 eV, or 50% of r²SCAN+rVV10's value.", "lower_product_from_another_start": {"about": "So in r²SCAN+rVV10 the whole adsorbate is at best metastable. The barrier to this wasn't calculated and may be high, and other products may lie lower.", "binding": "It is split into Cl4Si2 (bonded to the surface's O) and 2 × Cl (bonded to the surface's Ti). Within the adsorbate 2 Si–Cl bonds opened.", "energy_from_the_same_zero_eV": {"r²SCAN+rVV10": -3.23, "rev-vdW-DF2": -2.77, "RPBE-D3": -2.65, "HSE06-D3": -3.67, "ωB97M-V": -3.47}}, "log10_of_the_desorption_rate_per_s": {"about": "Only an estimate, which takes the binding energy for the barrier. Its prefactor of 1e16 per second is assumed, and could be off by two or three powers of ten. Each 0.1 eV of error in the energy is about another, and r²SCAN+rVV10 mostly binds too strongly, so the true rate is probably higher, and may lie outside the range. A reaction may come first.", "150 °C": {"r²SCAN+rVV10": 6, "range_over_the_functionals": [3, 8]}, "300 °C": {"r²SCAN+rVV10": 9, "range_over_the_functionals": [7, 10]}}, "in_r²SCAN+rVV10": {"geometry": {"about": "A bond here is a distance within 0.4 Å of the sum of two covalent radii, or 0.3 Å with H.", "binding": "2 of its Cl are each bonded to 1 Ti of the surface.", "bonds_to_the_surface": {"adsorbate Cl (which had bonds to 1 Si) to surface Ti (which had bonds to 5 O)": {"ang": [2.9, 2.9], "bond_index_ICOBI": [0.13, 0.13]}}, "height_of_its_lowest_Cl_over_the_outermost_O_ang": 1.48, "its_most_changed_bonds_free_and_adsorbed_ang": {"Si–Cl": [[2.033, 2.055], [2.034, 2.055], [2.034, 2.014], [2.033, 2.025]], "Si–Si": [[2.327, 2.328]]}, "largest_move_in_the_slab_but_for_H_ang": {"O": 0.04}, "shortest_distance_to_its_periodic_images_ang": 7.67}, "parts_of_the_energy_eV": {"straining_the_slab": 0.04, "straining_the_adsorbate": 0.03, "joining_the_two_in_those_shapes": -0.87}, "rVV10's_term_within_the_whole_eV": -0.49, "bader_charges_e": {"warning": "Some basins in these runs were ill defined or lay off the nuclei, so these charges are less sure than usual.", "net_on_the_adsorbate's_atoms": 0.05, "at_its_closest_bonds_before_and_after": {"adsorbate Cl (which had bonds to 1 Si)": [-0.76, -0.75], "surface Ti (which had bonds to 5 O)": [2.33, 2.33]}}, "dipole_of_the_free_adsorbate_debye": 0.0, "shift_of_the_vacuum_level_on_adsorption_eV": -0.64, "other_relaxed_structures": [{"binding": "1 of its Cl is bonded to 1 Ti of the surface.", "closest_bonds": ["adsorbate Cl (which had bonds to 1 Si) to surface Ti (which had bonds to 5 O), 2.88 Å"], "energy_from_the_same_zero_eV": -0.78}, {"binding": "Its Cl is near enough to the surface's Ti for a long or partial bond.", "closest_bonds": ["adsorbate Cl (which had bonds to 1 Si) to surface Ti (which had bonds to 5 O), 3.08 Å"], "energy_from_the_same_zero_eV": -0.74}], "structure": {"about": "In Å, from the slab's nearest atom, with z along the outward normal.", "cell_ang": [[10.972, 0.0, 0.0], [3.312, 10.46, 0.0], [0.0, 0.0, 31.0]], "adsorbate": ["Si 1.88 -0.07 5.77", "Cl -0.16 2.71 4.56", "Si 0.98 1.15 4.00", "Cl 2.58 1.81 2.89", "Cl -0.13 -0.17 2.89", "Cl 0.36 -0.82 6.89", "Cl 2.98 -1.57 4.96", "Cl 3.04 1.15 6.90"], "nearest_atoms_of_the_slab": ["Ti 0.00 0.00 0.00", "Ti 2.38 1.74 0.00", "O -0.48 -1.87 0.28", "O 4.31 1.64 0.28", "O -1.93 0.10 0.27", "O 2.86 3.61 0.27", "O 1.92 -0.12 0.25", "O 0.47 1.86 0.28", "O 4.29 -0.86 1.41", "O 1.91 -2.60 1.41", "O 0.47 4.34 1.41", "O -1.90 2.60 1.41"]}}, "orbital_levels_from_the_vacuum_eV": {"about": "A thin slab's edges differ from a thick crystal's, and may be those of either face. An empty level within 1.2 eV of the vacuum is left out.", "r²SCAN+rVV10": {"clean_slab_over_the_whole_zone": {"highest_filled": -7.53, "lowest_empty": -5.3}, "free_adsorbate": {"highest_filled": -7.79, "lowest_empty": -1.72}, "clean_slab_on_the_mesh": {"highest_filled": -7.59, "lowest_empty": -5.22}, "with_the_adsorbate_on_the_mesh": {"highest_filled": -6.95, "lowest_empty": -4.57, "shares_of_those_on_the_adsorbate": [0.0, 0.0]}}, "HSE06": {"clean_slab_over_the_whole_zone": {"highest_filled": -8.26, "lowest_empty": -4.88}, "free_adsorbate": {"highest_filled": -8.34, "lowest_empty": -1.53}, "clean_slab_on_the_mesh": {"highest_filled": -8.33, "lowest_empty": -4.82}, "with_the_adsorbate_on_the_mesh": {"highest_filled": -7.7, "lowest_empty": -4.19, "shares_of_those_on_the_adsorbate": [0.0, 0.0]}}}, "runs_below": "They are those on the slab with its adsorbate, and any that ran out of memory. The references' had like inputs, and are left out with their warnings. The first steps were stopped after six on purpose, which the DFT code can call a failure.", "run_times": ["relaxations with a learned potential, and not DFT (134 atoms): 37 s on one shared H100.", "search for poses with the learned potential PET-MAD-S 1.6.0 and D3 (134 atoms): 1,067 s on 16 vCPUs (Intel Xeon).", "r²SCAN+rVV10 first steps from several poses in the DFT code, 4 runs (134 atoms): 771 to 1,557 s each on 8 vCPUs (AMD EPYC, Intel Xeon).", "r²SCAN+rVV10 relaxation, 6 runs (134 atoms): 87 to 586 s each on 8 vCPUs (AMD EPYC, Intel Xeon).", "r²SCAN+rVV10 single point, 4 runs (134 atoms): 257 to 473 s each on 16 vCPUs (AMD EPYC, Intel Xeon).", "rev-vdW-DF2 and RPBE single points, 2 runs (134 atoms): 104 to 210 s each on 8 vCPUs (AMD EPYC).", "HSE06 single point, 2 runs (134 atoms): 983 to 2,242 s each on 16 vCPUs (AMD EPYC, Intel Xeon).", "run in the DFT code that needed more memory, 2 runs: 2,801 to 6,944 s each on 16 vCPUs (AMD EPYC, Intel Xeon).", "ωB97M-V single point, 2 runs (134 atoms): 2,192 to 4,521 s each on 32 vCPUs (AMD EPYC, Intel Xeon)."]}